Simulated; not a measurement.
{"formula": "ZnInAlS4", "space_group": "I-4", "property": "elastic stiffness", "method": {"name": "r²SCAN, from the stresses under strains of about 1% with the atoms relaxed, at 0 K", "program": "dft", "known_error": "In our tests of r²SCAN on semiconductors and insulators without moments, the bulk modulus was typically 6% from the measured one (167 crystals), and the shear modulus 4%, mostly too high (57)."}, "notes": ["The constants are the independent ones, in Voigt's notation, with x along a and y in the plane of a and b.", "The first three moduli are a polycrystal's, as Hill's means of Reuss's and Voigt's bounds, and they give the sound speeds and the Debye temperature. The hydrostatic bulk modulus is a single crystal's, in the limit of zero pressure. The minimum conductivity is Cahill's estimate of what vibrations alone would carry in the same solid fully disordered, at high temperature, and isn't the crystal's.", "An elastically stable crystal can still have unstable vibrations.", "The remaining notes are on the crystal's structure and ground state.", "The gap in r²SCAN is typically 20 to 30% too narrow, by our tests."], "structure": {"cell": {"a": 5.389, "c": 10.817}, "sites": [["Zn", "2a", 0, 0, 0], ["In", "2c", 0, 0.5, 0.25], ["Al", "2d", 0, 0.5, 0.75], ["S", "8g", 0.2275, 0.2624, 0.6196]], "relaxed_in": "r²SCAN", "starting_structure": "a calculated one from the Alexandria database"}, "values": {"bulk_modulus_GPa": 45.6, "shear_modulus_GPa": 26.1, "young_modulus_GPa": 65.7, "poisson_ratio": 0.26, "elastically_stable": true, "elastic_constants_GPa": {"C11": 67.3, "C12": 41.2, "C13": 32.5, "C33": 64.3, "C44": 34.6, "C66": 44.1, "C16": -2.1}, "density_g_per_cm3": 3.55, "hydrostatic_bulk_modulus_GPa": 45.4, "bulk_modulus_bounds_GPa": [45.4, 45.7], "shear_modulus_bounds_GPa": [23.3, 28.8], "universal_anisotropy_index": 1.2, "bulk_over_shear_modulus": 1.75, "young_moduli_along_x_y_z_GPa": [38.6, 38.6, 44.8], "linear_compressibilities_along_x_y_z_per_TPa": [6.54, 6.54, 8.94], "longitudinal_sound_speed_km_per_s": 4.76, "transverse_sound_speed_km_per_s": 2.71, "mean_sound_speed_km_per_s": 3.01, "debye_temperature_K": 318, "minimum_lattice_thermal_conductivity_W_per_m_K": 0.71}, "ground_state": {"method": "r²SCAN", "program": "dft", "energy_above_hull_meV_per_atom": 9, "magnetic_order": "none"}, "run_times": {"this_property": ["r²SCAN relaxation in a fixed cell for the elastic constants, 3 runs (7 atoms, 128 k-points): from 15 s (2 steps) to 27 s (4 steps) on 4 vCPUs, summing to 69 s.", "r²SCAN relaxation in a fixed cell for the elastic constants, 2 runs (7 atoms, 128 k-points, 5 steps): 14 s each on 16 vCPUs (AMD EPYC).", "Together these used 12 vCPU-minutes."]}}